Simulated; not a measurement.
{"formula": "BaIn2Ga2", "space_group": "I4/mmm", "property": "orbital make-up of the electronic states", "method": {"name": "r²SCAN, with Löwdin's projections of the states", "program": "our DFT code", "known_error": "In our tests on 61 crystals, our DFT code and VASP agreed within 0.05 eV on a centre and 1 point on a share nine times in ten, but another choice of orbitals often changes a share by 10 to 60% of itself, and typically moves a centre by 0.1 eV, or by 0.3 for an early metal's d and 0.7 for a metal's p."}, "notes": ["Our DFT code projects the states on free atoms' orbitals, made orthogonal by Löwdin's method, and our own script averages over energy, so counts and shares are approximate.", "A shell's centre is the mean energy of the middle 80% of its filled states, over all its element's atoms, and its marks are the means around their 10% and 90% points. Its count includes its share of the bonds, so a formally empty shell has one too.", "Energies are from the Fermi level, and states are counted down to −17 eV. A shell may have gaps between its marks, so its centre is a mean and needn't be a level. Weight in a distant band can pull a mark far out, and the centre too.", "Densities of states are of both spins, and are converged to about 5%, except beside narrow peaks and in dips. Those at the Fermi level are averaged over about 0.1 eV, so beside a steep edge they take in its tail.", "The rest of the states lies in shells that aren't named, such as most elements' outer s, or in no orbital, as between the atoms. Most metals' empty p shells aren't projected on, so their neighbours' counts and shares take in part of that weight.", "The empty d shell of Ba is projected on for the shares, and not for the counts.", "The d shell of Ba is wide enough to take in part of the neighbours' states, so its weight at the Fermi level can be too high.", "These states are calculated without spin–orbit coupling, which would split Ba 5p and In 5p."], "structure": {"cell": {"a": 4.785, "c": 11.318}, "sites": [["Ba", "2a", 0, 0, 0], ["In", "4d", 0, 0.5, 0.25], ["Ga", "4e", 0, 0, 0.3875]], "relaxed_in": "r²SCAN", "starting_structure": "a calculated one from the Alexandria database"}, "values": {"filled_shells": {"Ba 5p": {"electrons_per_atom": 5.9, "centre_eV": -14.08, "lower_mark_eV": -14.2, "upper_mark_eV": -13.4}, "In 5s": {"electrons_per_atom": 1.1, "centre_eV": -5.56, "lower_mark_eV": -9.0, "upper_mark_eV": -1.7}, "In 5p": {"electrons_per_atom": 2.1, "centre_eV": -3.4, "lower_mark_eV": -8.7, "upper_mark_eV": -0.8}, "Ga 4s": {"electrons_per_atom": 1.1, "centre_eV": -6.64, "lower_mark_eV": -9.1, "upper_mark_eV": -3.0}, "Ga 4p": {"electrons_per_atom": 2.4, "centre_eV": -2.98, "lower_mark_eV": -7.7, "upper_mark_eV": -0.8}}, "states_at_the_fermi_level_per_eV_per_atom": 0.19, "mean_states_per_eV_per_atom_in_ranges_from_the_fermi_level": {"−1.5 to 0 eV": 0.36, "−0.3 to 0 eV": 0.23, "0 to 0.3 eV": 0.18, "0 to 1.5 eV": 0.43}, "shares_at_the_fermi_level_percent": {"Ga 4p": 39, "In 5p": 26, "Ba 5d": 15, "In 5s": 14, "Ga 4s": 3, "the rest": 4}, "states_at_the_fermi_level_per_eV_per_atom_of_its_element": {"Ba 5d": 0.14, "In 5s": 0.063, "In 5p": 0.12, "Ga 4s": 0.013, "Ga 4p": 0.18}}, "ground_state": {"method": "r²SCAN", "program": "our DFT code", "energy_above_hull_meV_per_atom": 1, "magnetic_order": "none"}, "notes_on_the_results": {"notes": ["Within 1.5 eV of the Fermi level the density of states, per eV and atom and averaged over about 0.1 eV, is highest (0.60) at +1.25 eV. Within 1.5 eV of the Fermi level it is lowest (0.16) at +0.05 eV."]}, "run_times": {"this_property": ["Our DFT code, r²SCAN single point with density of states, 2 runs (5 atoms, 8×8×8 k-mesh, 15×15×15 k-mesh for the density of states): 33 to 40 s each on 4 vCPUs (AMD EPYC).", "Of these, the runs added for the analysis of the shells (methods run: r²SCAN) used 2.2 vCPU-minutes.", "Of these, the runs added for the analysis of the Fermi level (methods run: r²SCAN) used 2.7 vCPU-minutes.", "A calculation may also rest on runs that weren't added for it."]}}